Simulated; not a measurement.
{"formula": "GdBiOSe2", "space_group": "P4/nmm", "property": "band gap", "method": {"name": "HSE06, without phonons or spin–orbit coupling", "program": "dft", "known_error": "In our tests on 56 compounds of Tl, Pb or Bi, HSE06 without spin–orbit coupling missed the measured gap by 0.5 eV on average, and was usually too wide."}, "notes": ["Spin–orbit coupling, which is left out, may narrow or close this gap.", "In our tests on 266 insulators with bismuth, it took 0.45 eV off the gap in the median, and up to 1.7.", "HSE06's band edges were sought on its k-mesh, at points where the ground state's bands lie at or near their edges, and where its own levels pointed to a narrower gap. So a place that symmetry doesn't fix is usually taken from those bands, and is only rough.", "HSE06 with spin–orbit coupling isn't set up here for magnets.", "Coordinates of k are in the reciprocal axes of the conventional cell.", "The remaining notes are on the crystal's structure and ground state.", "The ground state's two gaps alone don't show whether spin–orbit coupling has inverted the bands.", "r²SCAN+rVV10 can choose the wrong magnetic order, or give one to a crystal that really has none."], "structure": {"origin_choice": 2, "cell": {"a": 4.017, "c": 14.632}, "sites": [["Gd", "2c", 0.25, 0.25, 0.0762], ["Bi", "2c", 0.25, 0.25, 0.6388], ["O", "2a", 0.75, 0.25, 0], ["Se", "2c", 0.25, 0.25, 0.4003], ["Se", "2c", 0.25, 0.25, 0.8192]], "relaxed_in": "r²SCAN+rVV10", "starting_structure": "a calculated one from the Open Quantum Materials Database"}, "values": {"band_gap_eV": 1.0, "gap_type": "indirect, but nearly direct", "valence_top_at": "near k = (0.47, 0, 0.5)", "conduction_bottom_at": "near k = (0.45, 0, 0)", "least_direct_gap_eV": 1.02, "least_direct_gap_at": "near k = (0.45, 0, 0)", "band_gap_with_spin_orbit_eV": null}, "ground_state": {"method": "r²SCAN+rVV10", "program": "dft", "energy_above_hull_meV_per_atom": 40, "band_gap_eV": 0.86, "band_gap_with_spin_orbit_eV": 0.3, "magnetic_order": "antiferromagnetic"}, "notes_on_the_results": {"notes": ["At their nearest, the two edges' k-points lie 0.22 Å⁻¹ apart."]}, "run_times": {"this_property": ["HSE06 single point with band energies (10 atoms, 36 k-points, bands at 5 k-points, spin-polarised): 54 s on 16 vCPUs (Intel Xeon).", "PBEsol+U single point (10 atoms, 16 k-points, spin-polarised): 9 s on 4 vCPUs (Intel Xeon).", "HSE06 single point (10 atoms, 36 k-points, spin-polarised): 42 s on 16 vCPUs (Intel Xeon).", "Together these used 26 vCPU-minutes."]}}